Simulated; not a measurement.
{"series": "Scattering at Zr3Al(111), under a thin layer or a sheet", "what_changes": "the layer", "about": "These values are gathered from the members' own records, and the series may have further members that aren't given here. A pair of members is compared in the methods that have both. The methods disagree on it if two put it in opposite orders, each by more than any stated margin, and it's otherwise too close to tell if one is within that margin. Signs are counted likewise. A percentage is null where the mean size is within the margin. Agreement between methods doesn't show that they're right.", "quantities": [{"quantity": "drift_lost", "methods_and_checks": ["Plane-wave PAW DFT in the DFT code gave the probabilities with which the face reflects each Bloch state at the Fermi level of a half-infinite crystal into each other one. Boltzmann's equation then gave what that costs a current along the face, with the crystal's own band velocities and one mean free path for all states. Nothing is fitted. Structures were relaxed in r²SCAN (with rVV10 under a sheet), in cells about 1 nm wide, but for steps and ordered layers. A learned potential first relaxed any defects and roughness, and annealed or melted any cover that was laid at random, which may have ordered. All methods share those structures. Faces and their endings were chosen by their geometry, and not by their energies. drift_lost is 0 for a face that keeps every electron's velocity along it, and 1 for a diffuse one, and it passes 1 where electrons are turned back. One minus it is the specularity that gives a thick film the same resistivity under Fuchs' boundary condition on this crystal's own Fermi surface. That isn't the one that the free-electron formula would fit, nor the share that keeps its wavevector. The added resistivity times the thickness is for one such face on a film that is much thicker than the mean free path, and doesn't depend on that path. Both are means over the current's directions in the face, unless one is named. A point defect's cross-section is the rise in drift_lost over the flat bare face's, times the area for each defect. The atoms are frozen. Left out are roughness on scales beyond the cell, any conduction by surface states or by a covering layer itself, collisions while an electron lingers at the face, and a thin film's own quantised bands. This method missed its lab check. The main method differed from 14 measured rises in resistivity of thin single-crystal films, of 6 elemental metals, by a factor of 1.8 on average (all too low), with a guessed roughness or cover and the other face diffuse. In the one magnet it was over fourfold too low. It differed from 12 measured effects of covering or roughening a face by a factor of 2.0 on average, and on differences between one metal's covers did hardly better than predicting none. Nearly all of those measurements are from one laboratory. No compound has a firm check. Earlier calculations of scattering at faces missed too. For adsorbates in eight small cells, a cutoff of 570 eV, a thicker slab and a denser self-consistent mesh each moved drift_lost by at most 1.5%, four times the summed k-points by at most 3% (but one bare face's by 7%), and a deeper and finer relaxation by at most 6%. Cells 1.5 times as wide moved it by at most 3% for four rough faces and by +13% for an oxidised one, and raised four lone adsorbates' cross-sections by 0 to 23%. A smearing of 0.2 eV can itself change a face's reflections. Quantum wave packets, in tight-binding models fitted to DFT, were run on wide unrelaxed films 4 to 10 nm thick, with a lifetime of 15 fs. Their rise over the bulk's resistivity was the following multiple of this model's for the same finite film: 1.07 to 1.4 for rough Cu(111) and Cu(100), 1.4 to 1.6 for rough Rh(111), 1.6 to 2.4 for rough Mo(100), 0.8 to 0.9 for flat Cu(111), 1.2 to 1.3 for flat Rh(111), and 1.6 to 1.9 for flat Mo(100). On flat Cu(100) they gave a rise of 2 to 4%, where this model gives under 0.5%."], "members": [{"member": "flat and bare"}, {"member": "a thin quenched layer of Al2O3"}, {"member": "a thin quenched layer of SiO2"}, {"member": "a thin quenched layer of TiN"}]}]}